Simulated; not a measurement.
{"formula": "Ba3Al3As5", "space_group": "R-3c", "property": "point defect", "of": {"defect": "Co on Al's site", "site": ["Al", "18e", 0.271, 0, 0.25]}, "method": {"name": "r²SCAN+rVV10 supercell at one k-point, searched from several starting structures in PBEsol, corrected for its size, and set against HSE06's band edges", "program": "VASP 6.6.1, with our DFT code for the band edges and the permittivity, and pydefect 0.10.1 for the correction", "known_error": "Twenty-nine levels of Ti to Cu, nearly all in tetrahedral semiconductors, were 0.2 eV from measured ones on average, but both in gaps of over 3.5 eV were 0.8 too high; formation energies were 0.5 eV off for Schottky and Frenkel pairs, nearly all in halides, and a like calculation of neutral oxygen vacancies was 0.8 eV off."}, "notes": ["The remaining notes are on the crystal's structure and ground state.", "The gap in r²SCAN+rVV10 is typically 20 to 30% too narrow, by our tests."], "caution": "Some of these results are doubtful; see the notes after them.", "values": {"host_band_gap_eV": 1.95, "stable_charges": [0, -1, -2], "transition_levels": [{"charges": "0/-1", "above_valence_band_eV": 0.51, "below_conduction_band_eV": 1.44}, {"charges": "-1/-2", "above_valence_band_eV": 1.31, "below_conduction_band_eV": 0.63}], "formation_energy_with_fermi_level_at_valence_band_top_eV": {"+2": 1.3, "0": 0.97, "-1": 1.47, "-2": 2.79, "-3": 5.0, "-4": 7.62}, "formation_energy_with_fermi_level_in_mid_gap_eV": 0.5, "growth_for_these_energies": {"favours_the_defect": "most", "chemical_potentials_from_elements_at_0_K_eV": {"Co": -0.15, "Al": -0.92}, "in_equilibrium_with": ["solid Ba₃Al₂As₄ from the Materials Project", "solid CoAl from the Materials Project", "solid CoAs₂ from the Materials Project"]}, "unpaired_electrons": {"0": null, "-1": 3, "-2": 2}, "capture_of_a_carrier": {"charge_before": -2, "captures": "hole", "zero_phonon_line_eV": 1.32, "relaxation_energy_eV": 0.32, "mean_phonon_energy_meV": 23, "huang_rhys_factor": 14.0, "classical_barrier_to_nonradiative_capture_eV": 0.76, "emission_peak_if_radiative_eV": 0.99, "emission_width_at_300_K_eV": 0.31}}, "structure": {"cell": {"a": 14.969, "c": 29.713}, "sites": [["Ba", "6a", 0, 0, 0.25], ["Ba", "12c", 0, 0, 0.1017], ["Ba", "36f", 0.0243, 0.472, 0.3272], ["Al", "18e", 0.271, 0, 0.25], ["Al", "36f", 0.0315, 0.4767, 0.0489], ["As", "18e", 0.6306, 0, 0.25], ["As", "36f", 0.0393, 0.2237, 0.9313], ["As", "36f", 0.0633, 0.1988, 0.3117]], "relaxed_in": "r²SCAN+rVV10", "starting_structure": "a measured one from the Crystallography Open Database"}, "ground_state": {"method": "r²SCAN+rVV10", "program": "our DFT code", "energy_above_hull_meV_per_atom": 0, "magnetic_order": "none"}, "notes_on_the_results": {"notes": ["Charges from +2 to −4 were calculated, in a supercell of 66 atoms whose images lie 13.1 Å apart. There, at one mean-value k-point, away from Γ, VASP relaxed 40 defect structures with PBEsol, and then, with r²SCAN+rVV10, the best at each charge that the defect held. A relaxation stops, often at its first step in the second functional, once it is predicted to gain under 4 meV more in the first or 8 meV in the second, and that gain is counted. One that runs out of steps may have up to 50 meV left. The size correction (after Kumagai and Oba) uses a static permittivity of 16.1. Of two sites it is on the one that is lowest at a charge of 0, by 0.07 eV in PBEsol. Its other charges were started only there, and on another site its levels may differ.", "Aligned by the mean electrostatic potential, HSE06's valence-band top lies 0.22 eV below r²SCAN+rVV10's, and its conduction-band bottom 0.13 eV above r²SCAN+rVV10's, whose gap is 1.60 eV with the supercell's settings. Unless it is said below, a deep level stays put while those edges move, so its depth changes by that edge's shift.", "No positive state was found to be stable in the gap (though the crossing (+2/0) lies only 0.17 eV inside the valence band).", "At a charge of 0, with two unpaired electrons and 87% of the atoms' spin on one Co, it has 4 As at 2.37 to 2.53 Å, where Al had 4 As at 2.46 to 2.54 Å. At a charge of −1, with three unpaired electrons and 87% of the atoms' spin on one Co, it has 4 As at 2.46 to 2.57 Å and 2 Al at 2.94 Å, where Al had 4 As at 2.46 to 2.54 Å and 2 Al at 3.06 Å. At a charge of −2, with two unpaired electrons and 97% of the atoms' spin on one Co, it has 4 As at 2.53 to 2.63 Å and 2 Al at 2.74 to 2.94 Å, where Al had 4 As at 2.46 to 2.54 Å and 1 Al at 3.06 Å.", "At a charge of −2 the defect can capture a hole from the valence-band top, which frees 1.32 eV. The atoms then move, by 2.9 amu^½ Å in mass-weighted distance, and give 0.32 eV to phonons, so the emission peaks at 0.99 eV. Of that relaxation, 0.12 eV is the correction for the cell's size, mostly for the ions' polarisation beyond it. The motion and its forces are only those within the cell. By the forces that set off that motion, the phonons' mean energy is 23 meV, and so the Huang–Rhys factor is 14. That makes the band 0.20 eV wide at half its height in the cold, and 0.31 eV at 300 K. The two states' parabolas cross 0.76 eV up, which is the classical barrier to capture without light. Any error in HSE06's gap passes into these energies. Stiff modes rule the phonons' mean energy, so the Huang–Rhys factor is a lower bound. This isn't the light of a transition within Co's own d or f shells, which wasn't calculated. In our tests in GaN, this method's emission peaks were 0.15 to 0.9 eV too low.", "Where Co has a partly filled d or f shell, its levels are less sure, since r²SCAN misplaces such a shell. The spin isn't settled, since with four unpaired electrons the charge of 0 lies only about 0.12 eV higher than with two.", "With the Fermi level less than 0.55 eV below the conduction-band bottom its energy is below zero, so it would form until it had pushed the Fermi level back.", "The size correction reaches 1.8 eV, so the energy at a charge of −4 is less sure. An electron that might trap itself beside it wasn't sought. Only the nearest neighbours are listed, so longer bonds may be left out."]}, "run_times": {"this_property": ["Our DFT code, r²SCAN single point, 2 runs (66 atoms): 17 s (9 k-points) and 25 s (3×3×3 k-mesh) on 16 vCPUs (AMD EPYC).", "Our DFT code, r²SCAN single point with band energies, 3 runs (66 atoms): from 31 s (16 k-points, bands at 4 k-points) to 75 s (9 k-points, bands at 25 k-points) on 16 vCPUs (AMD EPYC), summing to 2.9 min.", "Our DFT code, HSE06 single point (66 atoms, 4 k-points): 9.6 min on 32 vCPUs (AMD EPYC).", "Our DFT code, r²SCAN DFPT Γ-point phonons, permittivity and Born charges with their ground state (66 atoms, 2×2×2 k-mesh, further k-points of its own for the field's response): 7.6 min on 16 vCPUs (AMD EPYC).", "pydefect, finite-size charge corrections, 45 runs: 2 to 6 s each on 4 vCPUs, summing to 2.4 min.", "Its runs, timed or not, include those on the perfect crystal, and any on an element, but not those behind its hull of competing phases."]}}